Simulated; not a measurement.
{"material": "amorphous In₉₁Sn₉ oxide", "nominal_atomic_percent": {"In": 35.76, "O": 60.71, "Sn": 3.54}, "how_its_cells_were_made": "The learned potential PET-MAD-S 1.6 cooled 6 melts of about 100 atoms (starting temperature 3300 to 3700 K) at 75 to 660 K/ps, with its pressure corrected to DFT's, to 45% of their starting temperature, and then to 300 K in a few ps. VASP, in r²SCAN+rVV10 without spin, then relaxed each glass's atoms and volume at 0 K. Springs kept the hot anions from pairing. So fast a quench leaves more disorder than a real glass has, and the composition may really crystallise or unmix.", "cell": "Number 4 of 6. One cell's values scatter about the glass's.", "atoms_in_the_cell": {"In": 36, "O": 60, "Sn": 3}, "structure": {"method": "A learned potential's quench, last relaxed in r²SCAN+rVV10 by our DFT code.", "cubic_cell_side_angstrom": 10.906, "positions_angstrom": {"In": [[5.5, 10.27, 9.15], [2.83, 3.36, 5.33], [6.89, 1.47, 0.82], [4.7, 5.19, 3.45], [7.64, 3.34, 4.31], [4.95, 2.05, 7.58], [7.1, 6.17, 1.18], [3.21, 5.26, 8.25], [2.64, 1.05, 10.53], [8.59, 9.3, 9.24], [6.72, 9.33, 0.97], [1.72, 10.23, 2.73], [0.49, 8.42, 10.71], [6.07, 9.64, 6.25], [8.2, 1.45, 7.24], [10.2, 0.52, 1.12], [9.46, 6.02, 8.15], [4.71, 8.9, 3.39], [1.23, 5.16, 10.87], [4.78, 4.04, 0.16], [10.44, 9.2, 6.11], [3.98, 7.25, 5.98], [0.65, 5.79, 5.78], [2.2, 2.85, 2.3], [0.26, 0.18, 8.57], [7.94, 7.01, 5.07], [4.92, 1.2, 3.34], [2.35, 10.89, 5.8], [2.68, 8.62, 8.47], [6.43, 6.94, 9.04], [10.61, 2.07, 4.66], [3.87, 7.35, 0.47], [8.1, 0.12, 3.78], [1.92, 6.71, 2.85], [9.71, 8.44, 2.89], [0.28, 3.19, 8.02]], "O": [[7.58, 7.83, 10.69], [1.88, 9.97, 9.92], [7.17, 10.69, 10.29], [9.32, 10.45, 7.51], [1.24, 9.74, 7.29], [4.98, 3.98, 8.19], [6.59, 3.03, 10.45], [5.36, 6.02, 10.61], [1.44, 0.94, 1.4], [8.45, 6.73, 2.89], [5.94, 7.92, 5.09], [4.89, 6.48, 7.7], [7.49, 6.26, 7.03], [10.54, 4.58, 9.61], [0.62, 4.01, 1.66], [6.84, 8.83, 8.1], [0.02, 6.78, 3.76], [8.91, 2.05, 0.61], [2.89, 4.29, 10.02], [0.43, 1.48, 6.61], [8.38, 9.92, 1.99], [10.12, 10.3, 10.25], [10.1, 7.8, 9.11], [2.82, 8.53, 1.94], [3.49, 10.59, 3.82], [6.1, 10.55, 4.36], [9.17, 2.46, 8.67], [1.81, 4.94, 4.27], [9.62, 3.9, 3.9], [6.94, 1.89, 2.98], [8.77, 9.1, 4.71], [6.35, 0.47, 7.44], [3.24, 5.58, 1.66], [4.51, 8.57, 9.74], [6.71, 3.0, 6.34], [0.27, 6.62, 1.18], [3.95, 9.35, 6.73], [5.45, 0.04, 1.56], [5.96, 4.6, 1.96], [3.7, 1.55, 6.04], [6.78, 5.2, 4.66], [1.96, 4.09, 7.08], [0.99, 9.71, 4.64], [9.93, 7.19, 6.27], [10.18, 4.57, 6.78], [8.62, 1.59, 5.24], [1.06, 1.85, 9.45], [4.32, 4.98, 5.59], [4.05, 3.09, 3.55], [8.74, 4.84, 1.03], [4.18, 0.91, 9.15], [0.14, 9.35, 1.67], [2.12, 7.09, 10.02], [3.75, 2.34, 0.94], [2.2, 6.89, 7.08], [7.86, 5.28, 9.33], [5.63, 7.81, 1.87], [1.68, 1.96, 4.14], [3.69, 7.12, 3.97], [10.07, 0.69, 3.19]], "Sn": [[8.64, 3.66, 10.26], [10.08, 5.25, 2.46], [6.06, 4.88, 6.68]]}}, "density": {"method": "The volume that VASP's r²SCAN+rVV10 gave after the learned potential's quench.", "known_error": "It was 4% from the measured density (root mean square) in 45 oxide glasses and dense films.", "g_per_cm3": 6.98}, "thermal_conductivity": {"method": "Calculated by the harmonic theory of Allen and Feldman, in r²SCAN+rVV10 without spin, by our plane-wave PAW DFT code. That relaxed the cell's atoms again at its volume, to 0.003 eV/Å, and found its force constants by perturbation theory, at 500 eV and Γ. They were interpolated to 4×4×4 wavevectors, with the long-ranged forces of the Born charges. A mode's diffusivity sums its couplings to the others by the heat flux, and we gave that sum's delta function a Gaussian's standard deviation of 1 meV, which is four spacings of the lower half of the modes. The modes have Bose–Einstein statistics, and the structure is frozen at every temperature. Anharmonicity, the long free paths of sound waves, any electrons' heat and a film's interfaces are left out.", "known_error": "It usually reads low, and it failed its check on films. For about 55 bulk oxide glasses at room temperature, it gave a median 0.8 of the measured value, and 0.65 to 1.1 for eight in ten. About a quarter of those were measured as diffusivities, which we multiplied by our own heat capacities. For 19 oxide and nitride films the median was 0.8 too, but that range was 0.5 to 1.6, and it predicted the changes between one laboratory's films no better than assuming none. In–Zn and In–Ga–Zn oxides read 0.45 to 0.75, and no oxide of Hf or Zr could be checked. Other temperatures are nearly unchecked, and the cold values can be much lower still, as Si₃N₄'s was at 100 K.", "at_300_k_w_per_m_k": 0.848, "along_x_y_and_z_at_300_k_w_per_m_k": [0.847, 0.802, 0.897], "by_temperature_w_per_m_k": {"100 K": 0.474, "150 K": 0.626, "200 K": 0.73, "250 K": 0.801, "300 K": 0.848, "400 K": 0.905, "500 K": 0.936, "600 K": 0.953}}, "dielectric_response": {"method": "Perturbation theory in r²SCAN+rVV10 by our DFT code, on a shifted 2×2×2 mesh, with the ions' part from the harmonic modes at Γ. One soft mode can dominate that part in a cell.", "known_error": "These weren't themselves checked against measurements. In 356 oxide cells both constants were a median 2% above those of a method in VASP, whose static constant erred by about 25% against measured oxides. That one was 1.6 to 1.8 times too high for five of nine films with much La or Zr, and only 0.4 to 0.6 of the four highest measured constants, those of Nb₂O₅, SrTa₂O₆, LaLuO₃ and a bismuth borate.", "electronic_dielectric_constant": 4.59, "static_dielectric_constant": 18.3, "mean_born_charges_e": {"In": 3.28, "O": -2.17, "Sn": 4.13}}, "notes_on_the_results": {"remarks": ["3 of the 6 melts showed Bragg peaks at first, and ended amorphous only when cooled again, faster."]}, "run_times": ["r²SCAN+rVV10 relaxation, perturbation theory with a field and Allen–Feldman sums in our DFT code (99 atoms): 731 s on 16 vCPUs (AMD EPYC)."]}